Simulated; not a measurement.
{"fragment": "F", "formula": "F", "covered_by": "F*, 12 in the cell, or 12.3 a nm²", "face": "CsCl-type RuSi(110)", "about": "Part of a network of reactions for the thermal atomic layer deposition of RuSi on itself. The slab was cut from the crystal at rev-vdW-DF2's lattice (a = 2.931 Å), and is 6.3 Å thick, with its lowest 50% of atoms held and Ru and Si outermost. In rev-vdW-DF2 it had the lowest surface energy of 8 endings of 5 low-index faces that aren't polar, each in its smallest cell, at chemical potentials midway between those of the film's equilibria with its two neighbouring solids. In rev-vdW-DF2's tests of this slab with Cl, CO and an adatom, a finer k-mesh than the energies' moved an energy of adsorption by up to 0.03 eV (1.5%), a wider cell (where the site was the same) by 0.02 eV (1.1%), and more held layers by 0.04 eV (2.2%), where the percentages are of those energies' mean size. The film is taken to be this form of the crystal, though it may grow in another, or be amorphous.", "method": "Plane-wave PAW DFT in our DFT code. rev-vdW-DF2 made the structures and vibrations, from starts that learned potentials proposed, and r²SCAN+rVV10, optB88-vdW and RPBE are single points on those structures. optB88-vdW is close kin to rev-vdW-DF2, so their agreement shows little. RPBE has no dispersion, so it binds large fragments too weakly, to the slab and to each other. A star marks what is adsorbed. Energies are electronic, with no zero-point energy unless they say so. PET-MAD ran with D3 dispersion. The slab is Ru32Si32, with its lowest 32 atoms held, in a cell of 0.97 nm² by 22.5 Å, with a dipole correction. Its k-mesh is 2×2 shifted for structures and 3×3 for energies, which are extrapolated from a Gaussian smearing of 0.2 eV. Each energy had a search for lower electronic states. rev-vdW-DF2's also tested for a magnet, and the other methods have spin only where it found one. In a bond or a structure the slab's atoms are marked (s) and the layer's (l), and z is from the slab's highest atom under the layer alone. Atoms count as bonded within 1.22 times the sum of their covalent radii plus 0.1 Å, and hollows of different stacking aren't told apart. Wavenumbers are with the slab held still, so by the reduced mass the stretch of a bond to one of its atoms is too low, by up to about half where that atom is much the lighter. The layer is held still too, so the stretch of a heavy atom's bond to one of its light atoms can be several times too low. The layer's copies are spectators, and whatever the equation names is added to them. Every structure has that same count, which stay whole on the slab but are arranged anew, and its energy is taken against the layer alone, as its own search arranged it, which needn't be the lowest way. What is added can squeeze the spectators into the rest of a small cell, which can cost more than on a wide face at this coverage. Only a metal atom that is added, bare or in a complex, may bond to spectators, and not if one of its ligands is their like. Any other bond to one counts as another species, and so as another step. Whether such a layer would form, or last at a process's temperature, isn't tested here.", "the_layer_alone_in_rev-vdW-DF2": {"copies_by_their_bonds": {"F to 1 Si": 10, "F to 1 Ru and 1 Si": 2}, "it_rebuilds_the_face": "It moves atoms of the slab by up to about 1.7 Å."}, "known_errors": ["Against 9 binding energies of H, O and small molecules on Ru, Rh and Ir, derived from measurements, the mean absolute error was 0.33 eV (29% of the mean size) in rev-vdW-DF2, 0.49 (43%) in r²SCAN+rVV10, 0.33 (29%) in optB88-vdW and 0.29 (25%) in RPBE. In rev-vdW-DF2, all of them were too strong. RPBE's error is mostly that of NH₃ and two alkanes, which it binds too weakly or not at all. In rev-vdW-DF2, 7 differences between them of over 0.2 eV (0.61 on average) were 25% off, and 100% had the right sign. So rev-vdW-DF2 missed our pass mark (0.2 eV and 25%, with differences under 50% off and 85% right in sign). Trends between faces are barely tested. No measured case had a halogen, a precursor or a large ligand, or was on Mo or a compound.", "That check is of clean faces. Among spectators only two values were checked, water's binding among O on Ru and CO's barrier to burning among O on Rh (with 0.44 of a layer, against the measured 0.5), and the mean absolute error was 0.18 eV (20% of the mean size) in rev-vdW-DF2, 0.33 (37%) in r²SCAN+rVV10, 0.18 (21%) in optB88-vdW and 0.27 (30%) in RPBE. These are too few for a pass.", "A lower arrangement may exist. A fragment that is no step's reactant has seldom had such a start.", "Of 161 random states and tops on covered faces, a search twice as long from another seed found one lower by over 0.1 eV for 29 (18%), by 1.12 eV at most, and only a higher one for 25. It found one for 1 of the 2 that had none.", "In 14 random cases with no spin in the narrower cells, VASP's r²SCAN+rVV10 gave the saddles' heights over their two ends within 0.008 eV of this program's on average (1.0% of their mean size), and 0.04 eV at worst."], "search": "The learned potential PET-MAD relaxed 120 starts, and then 64 changes to the lowest. Some were set aside, as one of the slab's atoms left its site (5 starts). Another learned potential relaxed the lowest again. DFT relaxed 4 of the proposed structures.", "reaction": "F(g) → F*", "its_energy_eV": {"covered": {"rev-vdW-DF2": -4.24, "r²SCAN+rVV10": -4.11, "optB88-vdW": -4.27, "RPBE": -3.56, "range": "0.71 eV, 18% of their mean size (0.16 eV without RPBE)", "signs": "agree"}, "clean": {"rev-vdW-DF2": -4.7, "r²SCAN+rVV10": -4.51, "optB88-vdW": -4.8, "RPBE": -4.31}}, "rise_from_the_clean_face_eV": {"rev-vdW-DF2": 0.46, "r²SCAN+rVV10": 0.4, "optB88-vdW": 0.53, "RPBE": 0.75, "range": "0.35 eV, 65% of their mean size (0.13 eV without RPBE)", "signs": "agree"}, "in_rev-vdW-DF2": {"bonded": "F to 1 Ru and 1 Si", "bonded_on_the_clean_face": "F to 1 Si", "bonds_to_the_slab_Å": {"F1–Si(s)": [1.66], "F1–Ru(s)": [2.37]}, "bader_charge_e": -0.82, "work_function_eV": {"the_layer_alone": 6.89, "with_it": 7.04}, "wavenumbers_cm-1": "225 281 545", "to_the_nearest_spectators_Å": ["F1–F(l) 2.50", "F1–F(l) 2.54", "F1–F(l) 2.57"], "structure_Å": "F1 0.00 0.00 0.79; Si(s) 0.45 1.58 0.52; Ru(s) 0.35 -0.73 -1.43; F(l) 0.94 1.99 1.98; F(l) -1.81 0.34 -0.95; F(l) -1.00 2.33 0.40"}, "notes_on_the_results": {"doubts": ["F*, with the layer, moves an atom of the slab by about 2.26 Å, so it doesn't simply lie on the face as that was cut."]}, "run_times": ["a search for a fragment's layers with the learned potential PET-MAD (84 atoms): 1,757 s on 16 vCPUs (AMD EPYC).", "anneals by molecular dynamics, and relaxations with a learned potential, and not DFT (76 atoms): 115 s on one shared H100.", "relaxations with a learned potential, and not DFT, 2 runs (76 to 77 atoms): 2 to 3 s each on one shared H100.", "rev-vdW-DF2 relaxation of a slab in our DFT code, 9 runs (76 to 77 atoms): 64 to 236 s each on 16 vCPUs (AMD EPYC, Intel Xeon).", "rev-vdW-DF2 single point on a slab in our DFT code, with a search for lower electronic states, 5 runs (76 to 77 atoms): 19 to 545 s each on 16 vCPUs (AMD EPYC, Intel Xeon).", "a search for a fragment's poses with the learned potential PET-MAD (65 atoms): 47 s on 16 vCPUs (AMD EPYC).", "a search for a fragment's poses among spectators with the learned potential PET-MAD (77 atoms): 653 s on 16 vCPUs (AMD EPYC).", "r²SCAN+rVV10 single point on a slab in our DFT code, with a search for lower electronic states, 3 runs (76 to 77 atoms): 116 to 138 s each on 16 vCPUs (AMD EPYC).", "optB88-vdW single point on a slab in our DFT code, with a search for lower electronic states, 3 runs (76 to 77 atoms): 27 to 90 s each on 16 vCPUs (AMD EPYC, Intel Xeon).", "RPBE single point on a slab in our DFT code, with a search for lower electronic states, 3 runs (76 to 77 atoms): 33 to 57 s each on 16 vCPUs (AMD EPYC, Intel Xeon).", "rev-vdW-DF2 force constants of an adsorbate by finite differences in our DFT code (77 atoms): 136 s on 16 vCPUs (Intel Xeon)."]}